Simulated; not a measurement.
{"material": "amorphous SiO₂/largely crystalline HfO₂ with an oxide layer of 50% B and 50% Lu", "family": "dipole layers between amorphous silica and largely crystalline hafnia", "design": {"dopant": "B", "codopant": "Lu", "share": 50}, "added_cations_1e14_per_cm2": {"B": 3.63, "Lu": 3.63}, "method": "Learned potentials made this structure. NEP89 quenched the two films, and PET-MAD relaxed them, and then, with every mass set to 25 u, melted the middle of the stack at 5000 K, held it at 3200 K for 4.5 ps, cooled it to 1400 K in 9 ps and then to 100 K, and relaxed it. r²SCAN in our DFT code at 500 eV (PAW, Γ point, dipole correction) then relaxed it for up to 12 steps, towards 0.12 eV/Å. Atoms tagged 0 stayed where the potentials put them, and those tagged 2 moved as one body. The undoped stacks' and crystalline oxides' values were calculated beforehand in our DFT code, with the same PAW files. A threshold shift is the vacuum step of a blank, which is the same stack with a layer of HfO₂, less this stack's.", "check_against_measurements": {"summary": "This method missed its check against measured shifts twice. At first, against the stack with no layer, only three of La, Al, Y, Mg and Sc had the right sign, where four were asked. The blank was brought in after that, and Ti, Ta, Sr and three lanthanides were tried, the last with Y standing in for them in the melt. Differences between layers were then 0.32 V off (root mean square), where 0.25 was allowed and predicting no change gives 0.44. Against the blank, ten of the 11 shifts were too negative, and two of the three measured as positive weren't reproduced. The most negative shift was about twice the largest reported for it, and for the four new elements with negative measured shifts, differences were no better than predicting none. So the check supports a large change's direction, and not its size. Most measured doses are unknown, and two values are inferred from abstracts. The other elements, and the gap, thickness and energy, are unchecked.", "properties": {"threshold shift": {"bar": "missed, with differences between layers 0.32 V off, where 0.25 was allowed and predicting no change gives 0.44, and two of three measured positive shifts not reproduced", "least_change_taken_as_resolved": "0.75 V"}}}, "limits": "There is no silicon channel, gate metal or fixed charge, and the layer was put at the interface by hand. The potentials have no explicit long-range electrostatics. PET-MAD's energies favour large dipoles more than r²SCAN's do, so it probably exaggerates differences between layers. The slab's free faces can set its gap. The melt's height is fixed by an assumed volume for each oxide, which the added thickness mostly repeats.", "zero_of_the_shifts": "The blank only adds HfO₂ to HfO₂, which should shift nothing, yet its vacuum step lies 0.26 ± 0.05 V from that of the stack with no layer, for an unknown cause. So the zero of these shifts is unsure by about that much, and those from the blank were mostly more negative than the measured ones. This layer's mean shift is negative from the blank and positive from the stack with no layer, so the calculation doesn't show which way it moves a threshold.", "cells": 125, "threshold_shift_V": {"mean": -0.141, "standard_error": 0.079}, "added_thickness_angstrom": {"mean": 2.315, "standard_error": 0.025}, "slab_gap_r2SCAN_plus_HSE06_opening_eV": {"mean": 4.881, "standard_error": 0.052}, "energy_per_cation_from_crystalline_oxide_eV": {"mean": 0.162, "standard_error": 0.033}, "single_cells_shifts_V": [0.89, -1.06, -0.1, -1.81, -0.71, -1.89, 0.75, -1.23, 0.39, 0.25, -0.95, 0.23, 0.3, 0.43, -0.17, -0.76, 0.4, -0.38, -1.48, 0.71, -0.32, 1.62, -0.8, -0.09, -0.38, 0.59, -0.47, 0.22, -0.53, 0.52, 0.28, -0.46, -0.65, -1.4, 0.3, -2.28, -0.84, -1.01, 1.24, -0.31, -0.83, 0.29, 1.2, -0.36, -0.99, -1.45, 1.87, -0.18, -0.89, 1.37, -0.31, -0.39, 0.63, 0.99, 0.68, -0.33, 0.07, 0.01, -0.31, -0.23, -0.47, 0.52, -0.87, -0.39, -0.43, -0.73, 0.88, -0.13, -0.05, -0.13, 1.02, -1.26, -0.47, -0.42, -0.62, -0.09, -1.63, -0.05, 0.41, 1.42, 0.17, -0.06, -0.05, -1.05, 0.68, -0.36, -0.24, 1.55, -0.77, -1.6, -0.55, -0.67, -0.31, -0.53, -1.03, -1.48, -1.98, -0.36, -0.43, 0.86, 0.66, 1.43, -0.69, 0.5, -0.82, -1.01, -0.26, 0.48, -1.13, 1.22, 0.18, 0.96, 1.25, 1.36, -0.98, -1.33, 1.6, 0.26, 0.28, 2.19, -0.54, -0.95, -0.07, 0.0, -0.37], "report": "Means over 125 cells, each ± its standard error. Learned potentials melted, quenched and relaxed them, and r²SCAN relaxed their middles further.\nLeft out: 2 because the gap was under 0.2 eV; 1 because an atom of the melt reached an outer face.\nThreshold shift from the blank: −0.14 ± 0.08 V. Single cells scatter by 0.88 V, with quartiles of −0.73, −0.26 and +0.41 V.\nThat is a dipole of −0.05 ± 0.03 D for each added cation, counted positive where the hafnia's side is positive.\nFrom the stack with no layer, the shift would be +0.13 ± 0.08 V. The check against measurements didn't settle which zero is better. The two zeros give opposite signs here.\nFormal ionic charges on the same atoms, with no electronic screening, would give +0.29 ± 0.30 V from the blank.\nIn 4 of the cells, HSE06 at fixed atoms moves the shift by −0.03 ± 0.03 V. That isn't included.\nNo measured shift was compared for B.\nNo measured shift was compared for Lu.\nB: effective coordination number 3.0, with B–O bonds of 1.37 Å. Of its oxygens, 26% also bind Si and 59% Hf. Its depths have a standard deviation of 1.9 Å.\nLu: effective coordination number 5.1, with Lu–O bonds of 2.20 Å. Of its oxygens, 39% also bind Si and 60% Hf. Its depths have a standard deviation of 1.9 Å.\nAgainst the stack with no layer, Si–O–Si bridges change by −1.6 ± 0.2 a cell, and oxygens on just one Si by +3.2 ± 0.4. Against the blank, whose HfO₂ itself opens about two bridges, they change by +0.5 ± 0.2 and −0.9 ± 0.4.\nThickness added to the stack with no layer: +2.32 ± 0.02 Å. The melt was held 2.30 Å taller, by an assumed 31.7 Å³ for each added cation with its oxygen, so this thickness mostly repeats an input.\nGap of the whole slab: 4.88 ± 0.05 eV, against 5.09 in the blank. It is r²SCAN's mean of 3.83 eV, plus the 1.05 eV that HSE06 adds in 4 of the cells.\nIn r²SCAN the highest filled state lies 92% on O, with 24% in the two unmelted outer layers. In r²SCAN the lowest empty state lies 49% on Hf, 44% on O, with 65% in the two unmelted outer layers. A state's shares are as our DFT code divides it among the atoms, and another division would give other shares.\nEnergy to take in a cation from B₂O₃ (space group 152, relaxed in r²SCAN in VASP) and Lu₂O₃ (space group 206, relaxed in r²SCAN in VASP): +0.16 ± 0.03 eV. It includes what the fast quench leaves in the glass.\nr²SCAN's root mean square force on the melted atoms was 0.20 eV/Å before it relaxed them. The largest force left in a cell has a median of 0.11 eV/Å, and is at most 1.85.", "run_times": ["melt and quench of 2 cells with the learned potential PET-MAD, 64 runs (164 atoms): 3,859 to 5,714 s each on 4 vCPUs (AMD EPYC, Intel Xeon).", "r²SCAN relaxation in our DFT code, 127 runs (164 atoms): 118 to 786 s each on 16 vCPUs (AMD EPYC, Intel Xeon).", "HSE06 single point in our DFT code, 4 runs (164 atoms): 453 to 815 s each on 16 vCPUs (AMD EPYC, Intel Xeon)."]}